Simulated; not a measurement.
{"formula": "SrMnN3", "space_group": "Cmcm", "property": "optical response and colour of a metal", "method": {"name": "r²SCAN", "program": "dft", "known_error": "In our tests on 21 metals, its reflectance near 633 nm missed the measured one by 4 percentage points in the median, but by 19 to 28 in copper, TiN and AuAl₂, and in an earlier test by 38 in VN."}, "notes": ["The spectrum is that of independent particles, without local fields or spin–orbit coupling. The free electrons' damping isn't calculated, but taken as 0.1 eV. The transitions between bands are smeared by 0.1 eV, and their lifetimes, which would smooth peaks and dips, are left out.", "A reflectance is a flat surface's at normal incidence, and the colour is that of its mirror reflection in daylight. They and ε are means over polarisations. The film is free-standing and has that mean ε, and the sunlight is AM1.5G. The sphere is far smaller than the wavelength, and a value for a range is a mean over photon energy.", "These are the figures of the magnetic order that is given, and can change much with that order. The plasma energy and colour can be far off if the moments are false.", "The lowest plasmon is taken as the first energy at which ε₁ rises through zero with an ε₂ under 2, or under 5 if that zero is sharp. The strongest peak of energy loss can lie far higher. Over 8 eV ε₁ often grazes zero, so the plasmon can be many eV wide, and another zero could have counted. Its energy hasn't been tested against measurement.", "The remaining notes are on the crystal's structure and ground state.", "r²SCAN can give a metal moments that are too large, or that the real one lacks, and can choose the wrong order."], "caution": "The crystal's structure or ground state is in some doubt; see the notes after the results.", "structure": {"cell": {"a": 4.094, "b": 11.976, "c": 5.558}, "sites": [["Sr", "4c", 0, 0.3741, 0.25], ["Mn", "4c", 0, 0.0901, 0.25], ["N", "4a", 0, 0, 0], ["N", "8g", 0.1536, 0.6857, 0.25]], "relaxed_in": "r²SCAN", "starting_structure": "a calculated one from the Alexandria database"}, "values": {"unscreened_plasma_energy_of_free_electrons_eV": 2.17, "least_unscreened_plasma_energy_over_polarisations_eV": 0.75, "polarisation_of_plasmon_and_onset": "along a", "lowest_plasmon_eV": 10.34, "interband_onset_eV": null, "reflectance_percent": {"450 nm": 37, "550 nm": 50, "633 nm": 46, "650 nm": 46}, "permittivity_at_633_nm": {"ε1": 2.7, "ε2": 15}, "interband_ε2": {"0.5 eV": 23, "0.75 eV": 22, "1 eV": 10, "1.25 eV": 14, "1.5 eV": 13, "2 eV": 15, "3 eV": 8.4, "5 eV": 2.8}, "colour_CIELAB": {"L*": 74, "a*": -2, "b*": 11, "C*": 11}, "sunlight_absorbed_by_an_opaque_piece_percent": 55, "daylight_through_a_10_nm_film_percent": 35, "width_of_hyperbolic_range_eV": 0.0, "absorption_of_a_small_sphere_in_water_um2_per_um3": {"400 to 700 nm": 22, "700 to 1350 nm": 6.7}, "mean_interband_ε2_from_800_to_2500_nm": 16}, "ground_state": {"method": "r²SCAN", "program": "dft", "energy_above_hull_meV_per_atom": 65, "magnetic_order": "antiferromagnetic"}, "notes_on_the_results": {"notes": ["The free electrons' plasma energy is 2.17 eV (3.0 along a, 0.7 along b and 2.1 along c). The plasmon is given for light polarised along a, where the crystal conducts best. That polarisation's ε₁ first rises through zero at 0.84 eV, but with an ε₂ of 22 that is too damped to count as a plasmon. The lowest zero that is sharp, or has little loss, is the plasmon at 10.34 eV. By axis, the lowest plasmons are: none under 8 eV (a zero at 0.84 eV is too damped) along a, 6.30 eV (a zero at 0.13 eV is too damped) along b and none under 8 eV (a zero at 0.31 eV is too damped) along c.", "Up to 8 eV, the mean ε₂ of the transitions between bands has local peaks of 16 at 1.9 eV and 4.0 at 5.9 eV. For light polarised along a, the ε₂ of the transitions between bands is already over 1 at 0.3 eV, the lowest energy that is looked at, so no onset is given. A clear window, in which it stays under 1 just above the plasmon, is looked for only where the plasmon lies under 5 eV.", "At 633 nm, by axis, ε is −3.6 + 23i along a, 9.5 + 12i along b and 2.4 + 11i along c. Depending on the polarisation, it reflects 59% along a, 39% along b and 40% along c, a contrast of 20 points.", "Between 0.5 and 5 eV, a small sphere of it in water absorbs with its most prominent peak at 4.96 eV, where its cross-section for each volume is 69 μm² per μm³ and ε is −1.5 + 2.8i for the polarisation that absorbs most. The sphere's plasmon needs ε₁ near −3.5 and a small ε₂.", "From 1.87 eV to 5.28 eV, ε₁ is negative for one polarisation and positive for another, and that is the widest of several such stretches. But to count as hyperbolic it has to be larger in size than ε₂ in both, and no such range is 0.05 eV wide. Within that stretch it comes nearest at 4.96 eV, where ε is −1.5 + 2.8i along a, 1.7 + 3.5i along b and 2.1 + 2.5i along c.", "The remaining notes are on the crystal's structure and ground state.", "Without a U, r²SCAN may turn an insulating nitride with moments into a metal: in our tests HSE06 opened a gap of over 0.3 eV in 12 of 40 such metals."]}, "run_times": {"this_property": ["r²SCAN single point with independent-particle optics (10 atoms, 648 k-points, 63 empty bands, spin-polarised): 14 min on 16 vCPUs (AMD EPYC)."]}}